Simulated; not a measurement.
{"formula": "AgHgPS4", "space_group": "Pc", "property": "Seebeck coefficient against doping and temperature", "of": {"carriers": "electrons"}, "method": {"name": "Boltzmann equation at a constant relaxation time, on r²SCAN's bands with spin–orbit coupling", "program": "The DFT code and BoltzTraP2 26.3.1", "known_error": "In our only tests with gaps over 1 eV in r²SCAN, on three oxides and TiCoSb, whose gaps reach 2.2 eV, it fell short of all 14 measured coefficients, typically by a third."}, "notes": ["BoltzTraP2 interpolated the bands from 170 k-points that symmetry leaves distinct, and misses further points near the edges by about 2 meV.", "Each mass is that of one parabolic band with as many electrons and the same conductivity or Seebeck coefficient.", "The values without an axis are for grains of all orientations side by side. In so low a symmetry the axes are the conductivity's principal ones, which are found anew at each doping and temperature.", "While one sign of carrier conducts, the coefficient depends on how the relaxation time changes with energy, and not on its length. The second set of values has scattering in proportion to the density of states, which in doped crystals missed measurements by more, nearly always falling short, and sometimes had the wrong sign.", "Doping only moves the Fermi level in the static crystal's bands, which is crude at 10²¹ per cm³. Phonon drag and polarons are left out, and whether the crystal can be so doped or so heated isn't calculated.", "The remaining notes are on the crystal's structure and ground state.", "r²SCAN puts Cu's and Ag's filled d levels too high, so such a compound's gap is typically 0.6 to 1.1 eV too narrow, and can close."], "structure": {"cell": {"a": 6.32, "b": 6.486, "c": 9.835, "beta": 129.13}, "sites": [["Ag", "2a", 0, 0.1379, 0], ["Hg", "2a", 0.2457, 0.3156, 0.745], ["P", "2a", 0.49, 0.1839, 0.4963], ["S", "2a", 0.1302, 0.3091, 0.2832], ["S", "2a", 0.4294, 0.1193, 0.0261], ["S", "2a", 0.6225, 0.3478, 0.7172], ["S", "2a", 0.7762, 0.2148, 0.4602]], "relaxed_in": "r²SCAN", "starting_structure": "a calculated one from the Open Quantum Materials Database"}, "values": {"net_doping_per_cm3": [1e+18, 1e+19, 1e+20, 1e+21], "seebeck_coefficient_microvolt_per_K": {"300 K": [-347, -164, -49, -46], "600 K": [-444, -252, -103, -68], "900 K": [-524, -329, -166, -87]}, "seebeck_coefficient_with_scattering_by_density_of_states_microvolt_per_K": {"300 K": [-292, -117, -16, 75], "600 K": [-381, -190, -37, 90], "900 K": [-446, -251, -78, 61]}, "seebeck_coefficient_by_axis_microvolt_per_K": {"best conducting": {"300 K": [-348, -164, -49, -60], "600 K": [-443, -251, -100, -89], "900 K": [-520, -326, -180, -109]}, "second": {"300 K": [-348, -165, -52, -36], "600 K": [-449, -258, -114, -50], "900 K": [-537, -342, -163, -68]}, "third": {"300 K": [-345, -161, -43, -27], "600 K": [-438, -245, -93, -45], "900 K": [-511, -316, -150, -61]}}, "conductivity_over_relaxation_time_1e18_per_ohm_m_s": {"300 K": [0.083, 0.8, 6.3, 23], "600 K": [0.073, 0.71, 5.5, 20], "900 K": [0.053, 0.52, 4.1, 17]}, "conductivity_over_relaxation_time_by_axis_1e18_per_ohm_m_s": {"best conducting": {"300 K": [0.097, 0.94, 7.5, 35], "600 K": [0.085, 0.83, 6.5, 29], "900 K": [0.062, 0.6, 4.8, 24]}, "second": {"300 K": [0.084, 0.82, 6.7, 20], "600 K": [0.075, 0.73, 6.0, 18], "900 K": [0.058, 0.56, 4.5, 16]}, "third": {"300 K": [0.068, 0.65, 4.8, 15], "600 K": [0.058, 0.56, 4.1, 12], "900 K": [0.041, 0.39, 3.0, 10]}}, "fermi_level_above_the_conduction_band_bottom_eV": {"300 K": [-0.04, 0.04, 0.21, 0.45], "600 K": [-0.14, -0.01, 0.18, 0.41], "900 K": [-0.28, -0.1, 0.12, 0.37]}, "conductivity_mass_in_electron_masses": {"300 K": [0.34, 0.35, 0.45, 1.2], "600 K": [0.39, 0.4, 0.51, 1.4], "900 K": [0.53, 0.54, 0.69, 1.7]}, "seebeck_mass_in_electron_masses": {"300 K": [0.32, 0.32, 0.35, 1.5], "600 K": [0.34, 0.34, 0.4, 1.2], "900 K": [0.42, 0.43, 0.51, 1.0]}, "highest_power_factor_over_relaxation_time_1e10_W_per_m_K2_s": {"300 K": 5.0, "600 K": 9.3, "900 K": 13}, "doping_at_that_power_factor_per_cm3": {"300 K": 9e+20, "600 K": 1e+21, "900 K": 6e+20}, "seebeck_coefficient_at_that_power_factor_microvolt_per_K": {"300 K": -48, "600 K": -69, "900 K": -99}, "with_a_coefficient_of_at_least_100_microvolt_per_K": {"highest_power_factor_over_relaxation_time_1e10_W_per_m_K2_s": {"300 K": 2.2, "600 K": 6.0, "900 K": 13}, "doping_at_that_power_factor_per_cm3": {"300 K": 1e+19, "600 K": 5e+19, "900 K": 6e+20}, "seebeck_coefficient_at_that_power_factor_microvolt_per_K": {"300 K": -138, "600 K": -133, "900 K": -100}}, "gap_of_these_bands_eV": 1.85}, "ground_state": {"method": "r²SCAN", "program": "dft", "energy_above_hull_meV_per_atom": 0, "magnetic_order": "none"}, "notes_on_the_results": {"notes": ["The bands have a gap of 1.85 eV, against a gap of 1.85 eV without spin–orbit coupling.", "Within 0.3 eV of their bottom, the conduction bands have minima at Γ (one valley).", "The highest power factor is sought among the dopings of 10¹⁷ to 10²¹ per cm³ that give the coefficient the carriers' own sign, and leave the Fermi level within 0.5 eV of the gap. At 300, 600 and 900 K its coefficient is under 100 μV/K in size, so the carriers' own conduction of heat would leave a poor thermoelectric."]}, "run_times": {"this_property": ["r²SCAN+SOC single point with band energies, 3 runs (14 atoms, 36 k-points): from 23 s (bands at 65 k-points) to 55 s (bands at 95 k-points) on 16 vCPUs (AMD EPYC), summing to 1.9 min.", "BoltzTraP2, band interpolation and Boltzmann transport (14 atoms, 24 bands, 170 irreducible k-points): 5 s on 4 vCPUs (AMD EPYC).", "BoltzTraP2, band interpolation and search for valleys (14 atoms, 24 bands, 170 irreducible k-points): 3 s on 4 vCPUs (AMD EPYC).", "Together these used 31 vCPU-minutes."]}}